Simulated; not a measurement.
{"material": "amorphous Ge₁₉Te₇₂S₉", "nominal_atomic_percent": {"Ge": 19.0, "S": 9.0, "Te": 72.0}, "how_its_cells_were_made": "A learned potential (a NEP) cooled 6 melts of about 100 atoms (starting temperature 1200 K) at 0.7 K/ps, under 0.3 GPa, and another, PET-MAD, annealed them. VASP, in r²SCAN+rVV10 without spin, then relaxed each glass's atoms and volume at 0 K. The melts were cooled under a load, which was chosen to bring six trial glasses near their measured densities. So fast a quench leaves more disorder than a real glass has, and the composition may really crystallise or unmix.", "cell": "Number 6 of 6. One cell's values scatter about the glass's.", "atoms_in_the_cell": {"Ge": 19, "S": 9, "Te": 72}, "structure": {"method": "A learned potential's quench, last relaxed in r²SCAN+rVV10 by our DFT code.", "cubic_cell_side_angstrom": 15.136, "positions_angstrom": {"Ge": [[8.76, 12.78, 12.99], [10.44, 0.71, 2.45], [0.73, 5.32, 7.16], [11.97, 1.92, 9.4], [12.5, 3.62, 12.53], [2.32, 8.35, 5.13], [6.79, 10.31, 7.73], [12.65, 4.69, 0.58], [1.38, 1.72, 14.99], [12.61, 7.57, 13.41], [2.78, 4.23, 9.79], [5.44, 9.77, 4.15], [8.94, 8.54, 5.48], [10.88, 12.34, 2.17], [10.15, 3.52, 10.04], [12.68, 9.74, 10.52], [3.18, 13.66, 6.12], [9.13, 1.05, 8.27], [4.54, 1.54, 12.72]], "S": [[7.4, 8.24, 7.06], [4.54, 8.05, 5.26], [8.18, 2.53, 9.66], [10.29, 3.42, 12.26], [11.41, 9.11, 12.31], [12.63, 2.75, 14.61], [10.57, 14.19, 0.91], [0.61, 4.48, 9.27], [10.78, 0.02, 9.33]], "Te": [[11.98, 7.56, 3.12], [13.73, 1.7, 11.22], [3.62, 6.26, 11.22], [1.15, 2.86, 2.19], [1.37, 7.88, 7.54], [8.89, 11.26, 9.01], [10.16, 2.67, 6.35], [10.8, 6.32, 14.82], [4.74, 9.82, 9.32], [8.99, 2.54, 1.21], [10.0, 5.94, 9.15], [9.5, 14.9, 4.71], [6.95, 8.18, 13.87], [6.67, 2.07, 2.6], [3.01, 12.62, 11.85], [10.62, 10.32, 0.6], [1.39, 6.54, 3.49], [4.21, 4.34, 7.58], [12.08, 8.82, 8.06], [14.44, 8.45, 0.03], [2.39, 1.97, 11.25], [13.61, 13.31, 6.02], [13.41, 12.11, 2.81], [6.05, 4.47, 3.82], [5.87, 14.93, 11.3], [7.31, 11.36, 11.37], [0.0, 8.98, 10.82], [0.9, 11.04, 12.86], [15.12, 5.57, 0.32], [7.6, 4.69, 6.11], [10.58, 10.52, 6.15], [7.75, 9.06, 3.19], [1.58, 10.73, 4.25], [4.77, 11.75, 13.85], [8.31, 6.64, 11.22], [3.73, 15.07, 8.44], [2.2, 3.52, 5.89], [3.82, 0.89, 4.75], [12.88, 2.02, 6.97], [0.71, 14.83, 6.98], [4.46, 4.98, 14.99], [2.86, 7.53, 1.41], [5.82, 1.36, 7.19], [13.47, 11.29, 0.11], [4.36, 8.99, 13.48], [13.34, 5.21, 6.39], [5.92, 11.83, 5.73], [3.65, 0.45, 14.93], [6.58, 6.37, 0.88], [7.97, 0.18, 13.09], [11.38, 13.12, 12.84], [14.78, 10.88, 6.44], [1.04, 12.77, 0.23], [9.85, 6.16, 4.83], [12.12, 12.29, 10.36], [6.46, 14.22, 0.58], [4.81, 13.25, 2.72], [12.9, 1.48, 2.78], [13.69, 5.89, 11.73], [7.93, 11.79, 0.21], [1.29, 0.44, 3.52], [7.53, 14.29, 7.67], [13.8, 7.73, 5.11], [1.17, 13.16, 9.25], [4.11, 10.6, 2.05], [6.09, 3.54, 13.16], [5.9, 6.73, 9.74], [1.17, 3.78, 13.35], [2.65, 11.09, 7.97], [8.93, 12.27, 3.88], [12.39, 4.18, 3.1], [14.71, 14.95, 14.57]]}}, "density": {"method": "The volume that VASP's r²SCAN+rVV10 gave after the learned potential's quench.", "known_error": "It was about 4% under the measured density in 32 chalcogenide glasses and films.", "g_per_cm3": 5.2}, "thermal_conductivity": {"method": "Calculated by the harmonic theory of Allen and Feldman, in r²SCAN+rVV10 without spin, by our plane-wave PAW DFT code. That relaxed the cell's atoms again at its volume, to 0.003 eV/Å, and found its force constants by perturbation theory, at 300 eV and Γ. They were interpolated to 4×4×4 wavevectors. The long-ranged forces of the Born charges are left out in this cell, where the filled and empty levels at that k-point, which may be a defect's, lie within 0.5 eV, and the levels there are smeared by 0.05 eV. A mode's diffusivity sums its couplings to the others by the heat flux, and we gave that sum's delta function a Gaussian's standard deviation of 0.29 meV, which is four spacings of the lower half of the modes. The modes have Bose–Einstein statistics, and the structure is frozen at every temperature. Anharmonicity, the long free paths of sound waves, any electrons' heat and a film's interfaces are left out.", "known_error": "It usually reads low, and it failed its check on changes. For about 35 chalcogenide glasses and films at room temperature, it gave a median of about 0.75 of the measured value, and 0.6 to 1.15 for eight in ten. Most bulk selenides read about 0.7, as did Ge₂Sb₂Te₅, the best-measured film, while one laboratory's films and two Te-rich glasses mostly read high. It followed the changes among bulk Ge–Ga–Se glasses, but among like tellurides it did worse than assuming none. Other temperatures are unchecked, and many such glasses soften or crystallise below 600 K.", "at_300_k_w_per_m_k": 0.128, "along_x_y_and_z_at_300_k_w_per_m_k": [0.121, 0.132, 0.131], "by_temperature_w_per_m_k": {"100 K": 0.121, "150 K": 0.125, "200 K": 0.127, "250 K": 0.128, "300 K": 0.128, "400 K": 0.128, "500 K": 0.129, "600 K": 0.129}}, "run_times": ["r²SCAN+rVV10 relaxation, perturbation theory and Allen–Feldman sums in our DFT code (100 atoms): 3,191 s on 16 vCPUs (AMD EPYC)."]}